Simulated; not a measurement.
{"formula": "Ti2Ni5Pt", "space_group": "Pbam", "property": "Bader charges", "method": {"name": "r²SCAN, with Bader's analysis of the density", "program": "our DFT code", "known_error": "In our tests on over 100 crystals, our DFT code's and VASP's mean charges of an element differed by 0.01 e in the median, and by about 0.3 e at most, in perchlorates, where our DFT code's match a calculation with all the electrons."}, "notes": ["Sites are numbered by element in the order of the structure's list, and are given only where an element's atoms differ by 0.05 e or more.", "A Bader charge is not an oxidation state: in a salt it's usually smaller, and in an alloy it also counts how the atoms share the space.", "Our own script averages the atoms' charges, and gives any maximum of the density on a bond between two like atoms of a non-metal or metalloid to those atoms.", "Electrons between the atoms, as in an electride, count as an atom's unless the density has a maximum there.", "The values leave out spin–orbit coupling."], "structure": {"cell": {"a": 5.164, "b": 10.313, "c": 3.621}, "sites": [["Ti", "4g", 0.239, 0.1307, 0], ["Ni", "2b", 0, 0, 0.5], ["Ni", "4g", 0.2432, 0.8712, 0], ["Ni", "4h", 0.0017, 0.2482, 0.5], ["Pt", "2d", 0, 0.5, 0.5]], "relaxed_in": "r²SCAN", "starting_structure": "a calculated one from the Alexandria database"}, "values": {"mean_charges_e": {"Ti": 1.51, "Ni": -0.37, "Pt": -1.14}, "charges_of_unlike_sites_e": {"Ni1": -0.34, "Ni2": -0.35, "Ni3": -0.42}, "mean_basin_volumes_Å3": {"Ti": 8.8, "Ni": 12.1, "Pt": 18.3}}, "ground_state": {"method": "r²SCAN", "program": "our DFT code", "energy_above_hull_meV_per_atom": 13, "magnetic_order": "none"}, "run_times": {"this_property": ["Our DFT code, r²SCAN single point with Bader charges (16 atoms, 448 k-points): 17 s on 16 vCPUs (AMD EPYC)."]}}